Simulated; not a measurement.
{"material": "amorphous La₈₁Si₁₉ oxide", "family": "amorphous high-κ oxides", "design": {"base": "La", "second": "Si", "second_percent": 19, "third": null, "third_percent": 0, "fourth": null, "fourth_percent": 0, "nitrogen": 0}, "nominal_atomic_percent": {"La": 31.21, "O": 61.46, "Si": 7.32}, "method": "The learned potential PET-MAD-S 1.6 cooled 6 melts of about 102 atoms (starting temperature 3700 to 3800 K) at 80 to 83 K/ps, with its pressure corrected to DFT's, to 45% of their starting temperature, and then to 300 K in a few ps. r²SCAN+rVV10 then relaxed each glass's atoms and volume at 0 K. Springs kept the hot anions from pairing. So fast a quench leaves more disorder than a real glass has, and the composition may really crystallise or unmix. VASP then calculated the cells in r²SCAN+rVV10 at one k-point, without spin. A cell counts as relaxed if no force is over 0.15 eV/Å. A learned potential proposes how the ions follow a strain or a field, and directions in which it slides are pinned. That can leave one cell's modulus a fifth too high. The moduli are Voigt's averages, an upper bound. Neighbours are counted within 1.32 times the cation's usual distance to its three nearest anions, and their means are over the cations. The mean bond length averages each kind of bond's median. The formation energy is from the elements' crystals and molecules, whose runs had their own cutoff and k-meshes, with no correction. The electrons' responses are plain r²SCAN's. The spectrum is of independent electrons on a finer mesh, with the empty bands raised by HSE06's shift. Tauc's line is fitted where α is 30,000 to 200,000 per cm, and no gap is given where it ends well below the cells' lowest transitions. The index is at 633 nm, from ε∞ in a finite field, with that spectrum's dispersion.", "check_against_measurements": {"summary": "Against measurements on dense films and bulk glasses of oxides and oxynitrides, this method's mean error, and its root-mean-square error in a change, were: density 1% low and 5% (45 cases); Young's modulus 18% low and 21% (29 cases); index 1% high and 3% (34 cases); dielectric constant κ 3% low and 37% (76 cases); Tauc gap 13% low and 23% (31 cases, and 1 with no value). Over amorphous materials of all sorts, they were 1% high and 2% for 50 bond lengths, and 1% high and 13% for 53 coordination numbers. No formation energy or thermal conductivity was compared.", "properties": {"density": {"bar": "met", "least_change_taken_as_resolved": "12%"}, "Young's modulus": {"bar": "missed, with an error in a change of 21% (23% among films), against a bar of 11% and 64% for predicting no change", "least_change_taken_as_resolved": "26%"}, "refractive index": {"bar": "missed, with an error in a change of 4.1% among films, against a bar of 3.5% and 19% for predicting no change", "least_change_taken_as_resolved": "7%"}, "dielectric constant κ": {"bar": "missed, with an error in a change of 37% (45% among films), against a bar of 15% and 90% for predicting no change", "least_change_taken_as_resolved": "57%"}, "Tauc gap": {"bar": "missed, with an error in a change of 23%, against a bar of 9% and 39% for predicting no change", "least_change_taken_as_resolved": "26%"}, "mean bond length": {"bar": "missed, with an error in a change of 2.7% among films, against a bar of 2% and 22% for predicting no change", "least_change_taken_as_resolved": "4%"}, "mean coordination number": {"bar": "missed, with an error in a change of 13% (15% among films), against a bar of 10% and 69% for predicting no change", "least_change_taken_as_resolved": "17%"}}}, "known_limit": "In the comparison with measurements, five of nine films with much La or Zr had a calculated κ of 1.6 to 1.8 times the measured one, though two of LaLuO₃ had a third too little. So a rise in κ that comes from adding either may not be real.", "density_g_per_cm3": {"mean": 5.778, "standard_error": 0.036, "cells": 6}, "youngs_modulus_gpa": {"mean": 77.638, "standard_error": 2.304, "cells": 6}, "refractive_index": {"mean": 1.998, "standard_error": 0.004, "cells": 4}, "static_dielectric_constant": {"mean": 22.121, "standard_error": 0.681, "cells": 4}, "tauc_gap_ev": {"mean": 5.23, "standard_error": 0.033, "cells": 4}, "mean_coordination": {"mean": 6.241, "standard_error": 0.046, "cells": 6}, "mean_bond_length_angstrom": {"mean": 2.382, "standard_error": 0.006, "cells": 6}, "formation_energy_ev_per_atom": {"mean": -3.604, "standard_error": 0.004, "cells": 6}, "reuss_lower_bound_on_youngs_modulus_gpa": 67.9, "neighbours": {"La": {"O": {"number": 6.766, "median_distance_angstrom": 2.486}}, "O": {"La": {"number": 3.437, "median_distance_angstrom": 2.486}, "Si": {"number": 0.476, "median_distance_angstrom": 1.635}}, "Si": {"O": {"number": 4.0, "median_distance_angstrom": 1.635}}}, "spectrum": {"note": "Near and below the gap it includes the defect states that so fast a quench leaves.", "photon_energy_ev": [4.2, 4.7, 5.2, 5.7, 6.2, 6.7, 7.2, 7.7, 8.2], "epsilon_2": [0.0, 0.0, 0.02, 0.3, 1.062, 2.58, 4.047, 4.278, 4.094]}, "notes_on_the_results": {"remarks": ["HSE06's highest filled and lowest empty levels at Γ, which may be a defect's, lie 4.92, 4.86, 5.27, 5.08 eV apart in the cells. It puts the six levels on each side of the gap 1.12 eV further apart, on average, than r²SCAN does.", "Tauc's line is fitted to the cells' mean r²SCAN spectrum of independent electrons, raised by that much, where α is 30,000 to 200,000 cm⁻¹. α first reaches 10,000 cm⁻¹ at 5.45 eV and 100,000 cm⁻¹ at 6.10 eV.", "The cells' own indices are 2.000, 1.997, 2.007, 1.986, and those cells' mean density is 5.799 g/cm³."]}, "run_times": ["melt and quench on the learned potential PET-MAD-S 1.6 (with VASP's single points, to correct its pressure), 6 runs (101 to 104 atoms): 4,390 to 8,163 s each on 4 vCPUs (AMD EPYC, Intel Xeon).", "r²SCAN+rVV10 relaxation in VASP, 6 runs (101 to 104 atoms): 681 to 1,294 s each on 16 vCPUs (AMD EPYC, Intel Xeon).", "r²SCAN response to a field in VASP, 4 runs (101 to 104 atoms): 1,771 to 5,087 s each on 16 vCPUs (AMD EPYC, Intel Xeon).", "r²SCAN+rVV10 force constants in VASP, 4 runs (101 to 104 atoms): 1,684 to 2,998 s each on 16 vCPUs (AMD EPYC, Intel Xeon).", "r²SCAN+rVV10 elastic constants in VASP, 6 runs (101 to 104 atoms): 2,502 to 3,332 s each on 16 vCPUs (AMD EPYC, Intel Xeon).", "HSE06 levels in VASP, 4 runs (101 to 104 atoms): 468 to 541 s each on 16 vCPUs (AMD EPYC, Intel Xeon).", "r²SCAN optical spectrum in VASP, 4 runs (101 to 104 atoms): 1,383 to 2,120 s each on 16 vCPUs (AMD EPYC, Intel Xeon).", "r²SCAN response to a field in VASP (again, by damped steps, as the Born charges had missed their sum rule) (104 atoms): 7,327 s on 16 vCPUs (AMD EPYC)."]}